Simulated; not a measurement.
{"formula": "MnAuZn4", "space_group": "P6/mmm", "property": "magnetic ground state among collinear orders", "method": {"name": "r²SCAN", "program": "dft", "known_error": "On metals of V to Ni other than oxides and halides in our tests, it told rightly whether a magnet has a net moment or is an antiferromagnet in 82 of 96, made strong magnets' net moments 14% too large on average, and gave moments to 13 of 22 that have no magnetic order. Its competing phases and elements may have used any of our builds. Put on one zero, their energies agreed within 0.13 meV per atom in nine of ten, but about one magnetic run in fifty ended in another state."}, "notes": ["The moments are spins alone, and a site's is that within a sphere whose radius is about 0.4 of its atom's shortest bond.", "The values with spin–orbit coupling rest on a further run, with no atom moved and the spins started along c. All the others leave it out.", "Plain r²SCAN's moments in the antiferromagnetic metals that we tested were about right where the measured ones are large, but 1 to 2 μB too high where those are about 2 μB or less. Plain r²SCAN also gives moments, small or large, to many metals that have no magnetic order."], "caution": "Some of these results are doubtful; see the notes after them.", "values": {"magnetic_order": "antiferromagnetic", "kind_of_order_is_decided_in_this_method": false, "net_moment_μB_per_formula_unit": 0.0, "site_moments_μB": {"Mn": [3.88, -3.88], "Zn": [0.03, -0.03]}, "with_spin_orbit": {"sizes_of_spin_moments_μB": {"Mn": 3.88}}, "without_it_on_the_same_k_points": {"sizes_of_spin_moments_μB": {"Mn": 3.88}}, "list_of_orders": [{"order": "parallel spins", "energy_meV_per_magnetic_atom": 0}, {"order": "the ground state's order (spins opposed in none of the Mn–Mn pairs at 4.31 Å, all at 5.46 Å and none at 7.46 Å)", "energy_meV_per_magnetic_atom": 0.9}, {"order": "spins opposed in 1/3 of the Mn–Mn pairs at 4.31 Å, all at 5.46 Å and 2/3 at 7.46 Å", "energy_meV_per_magnetic_atom": 30}, {"order": "spins opposed in 2/3 of the Mn–Mn pairs at 4.31 Å, all at 5.46 Å and 1/3 at 7.46 Å", "energy_meV_per_magnetic_atom": 70}]}, "structure": {"cell": {"a": 4.325, "c": 5.419}, "sites": [["Mn", "1a", 0, 0, 0], ["Au", "1b", 0, 0, 0.5], ["Zn", "4h", "1/3", "2/3", 0.2431]], "relaxed_in": "r²SCAN", "starting_structure": "a calculated one from the Alexandria database"}, "ground_state": {"method": "r²SCAN", "program": "dft", "energy_above_hull_meV_per_atom": 36}, "notes_on_the_results": {"notes": ["By their coarse meshes of k-points, the list's energies can be several meV off.", "The magnetic order is undecided, since the lowest states are too close to rank with confidence. One of them has a net moment of 3.8 μB per formula unit, and the values are for another. Spins are parallel out to 4.33 Å, and opposed in all of the Mn–Mn pairs at 5.42 Å and in all at 6.93 Å. The spins form alternating (001) layers, 5.4 Å apart.", "This is the lowest state found from seven collinear starts. The list's distances and energies, per Mn, are from rougher runs with fewer k-points, on the structure relaxed from parallel spins. With the two compared states relaxed and with the full k-points, this state lies 1.1 meV per Mn below parallel spins. The list leaves out further states, from +74 up."]}}